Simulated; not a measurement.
{"formula": "Zn2Ge2As3P", "space_group": "C2", "property": "point defect", "of": {"defect": "C on P's site"}, "method": {"name": "HSE06 supercell at one k-point, with the atoms held where r²SCAN left them after a search in PBEsol, and corrected for its size", "program": "VASP 6.6.1, with our DFT code for the band gap and the permittivities, and pydefect 0.10.1 for the correction", "known_error": "Only two deep acceptors' levels were checked, which were 0.06 and 0.13 eV deeper than measured."}, "notes": ["Charges from +1 to −1 were calculated, in a supercell of 48 atoms whose images lie 10.5 Å apart. There, at one mean-value k-point, away from Γ, VASP relaxed eight defect structures with PBEsol, and then, with r²SCAN, the best at each charge that the defect held. A relaxation stops, often at its first step in the second functional, once it is predicted to gain under 4 meV more in the first or 8 meV in the second, and that gain is counted. One that runs out of steps may have up to 50 meV left. The size correction (after Kumagai and Oba) uses a static permittivity of 14.0 to 14.5 by axis.", "Only the nearest neighbours are listed, so longer bonds may be left out.", "A shallow level's depth isn't the hybrid's own, since the model takes its mass and permittivity from the study in r²SCAN."], "caution": "Some of these results are doubtful; see the notes after them.", "structure": {"cell": {"a": 12.393, "b": 5.625, "c": 5.605, "beta": 116.63}, "sites": [["Zn", "4c", 0.1208, 0, 0.8612], ["Ge", "4c", 0.1236, 0.4862, 0.3786], ["As", "2a", 0, 0.7392, 0], ["As", "4c", 0.2499, 0.2404, 0.2488], ["P", "2b", 0, 0.2484, 0.5]], "relaxed_in": "r²SCAN", "starting_structure": "a calculated one from the Open Quantum Materials Database"}, "values": {"host_band_gap_eV": 1.35, "stable_charges": [0, -1], "transition_levels": [{"charges": "0/-1", "above_valence_band_eV": 0.02, "below_conduction_band_eV": 1.33, "kind": "shallow acceptor"}]}, "ground_state": {"method": "r²SCAN", "program": "our DFT code", "energy_above_hull_meV_per_atom": 3, "magnetic_order": "none"}, "notes_on_the_results": {"notes": ["VASP then ran HSE06 on two of the defect's structures and on the perfect cell, with the atoms held. Those are the states that were stable in r²SCAN or might become so, and the hybrid hasn't tested any other charge. The valence-band top is the perfect cell's highest level, moved by r²SCAN's step from its k-point to the true top, and the gap of 1.4 eV is HSE06's by our DFT code.", "As the Fermi level rises through the gap, the defect's charge goes from 0 to −1. (0/−1) is shallow: no deeper state of its hole was found, and a hydrogen-like model with a calculated band mass of 0.24 free-electron masses binds it by roughly 0.016 eV. No positive state was found to be stable in the gap.", "Counting from the valence-band top, the study from r²SCAN's energies, in the same gap, has (0/−1) shallow, about 0.016 eV from the valence-band top by a hydrogen-like model.", "At a charge of −1, it has 2 Ge at 1.98 Å and 2 Zn at 2.05 Å, where P had 2 Ge at 2.35 Å and 2 Zn at 2.36 Å.", "In HSE06 some of the charge is in a band at a charge of 0, so that state is left out.", "These further numbers aren't settled. A state at a charge of 0 isn't counted, since some of the charge is in a band. If it is counted, then by HSE06's own states, at 0 and −1, (0/−1) lies 0.10 eV above the valence-band top. The energy of so spread a hole depends on the cell. At its one k-point, the perfect crystal's highest filled level lies 0.16 eV below the valence-band top, and the hole gains up to 0.12 eV by exchange with itself.", "The remaining notes are on the crystal's structure and ground state.", "At its size, the gap in r²SCAN is typically 20 to 40% too narrow, by our tests, and can be under half the real one."]}, "run_times": {"this_property": ["Our DFT code, r²SCAN single point (8 atoms, 48 k-points): 7 s on 4 vCPUs (AMD EPYC).", "Our DFT code, HSE06 single point with band energies (8 atoms, 5×5×5 k-mesh, bands at 3 k-points): 2.2 min on 16 vCPUs (AMD EPYC).", "Our DFT code, r²SCAN single point with band energies (8 atoms, 5×5×5 k-mesh, bands at 4 k-points): 10 s on 4 vCPUs (AMD EPYC).", "Our DFT code, r²SCAN DFPT Γ-point phonons, permittivity and Born charges with their ground state (8 atoms, 128 k-points, 432-point k-mesh for the density and further k-points of its own for the field's response): 2.5 min on 16 vCPUs (AMD EPYC).", "pydefect, finite-size charge corrections, 8 runs: 2 to 4 s each on 4 vCPUs (AMD EPYC), summing to 21 s.", "Its runs, timed or not, include those on the perfect crystal, and the semilocal search for the defect's structures."]}}